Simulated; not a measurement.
{"material": "ZrSi₂ on GaAs(001)", "family": "semiconductors under one contact", "design": {"semiconductor": "GaAs", "face": "(001)", "contact": "ZrSi2"}, "name": "ZrSi₂ on GaAs(001)", "semiconductor": "GaAs", "semiconductor_face": "(001)", "contact": "ZrSi2", "contact_structure": "C49", "contact_space_group": "Cmcm", "spin": "none, so any magnetic order is left out", "terminating_element": null, "segregated_element": null, "method": "Periodic cells of alternating semiconductor and contact, each with two interfaces and its own orientation of the contact, which takes the strain. The learned potential PET-MAD chose each cell's endings and arrangement. Our DFT code then relaxed all but the semiconductor's middle in r²SCAN (PAW, 480 eV). A barrier joins r²SCAN's Fermi level to the bulk's HSE06 band edges through the electrostatic potential in that middle, with spin–orbit coupling in the valence edge. It and the interface energy are means of the cell's two interfaces. The interface energy is against the bulk semiconductor and the strained contact, whose strain energy is the learned potential's, at the chemical potentials given, which are in the middle of any range that is left free, and against the pure element for any added atoms. That with no reservoir has each cell at the potentials that favour it least, of those that the two crystals allow. A relaxation has settled once its forces are under 0.12 eV/Å and the next step promises under 0.03 eV, or once they are under 0.35 eV/Å and two steps have gained under 0.03 eV.", "check_against_measurements": {"summary": "The calculated electron barriers were compared with 84 published values, for cleanly laid metals and a few silicides on 16 semiconductors, and their difference between two semiconductors under one contact was 0.42 eV off (root mean square), or 0.38 eV without two partly finished cases. Diamond, SiC, GaN and ZnO were then set aside, as their barriers had been 0.6 to 1.2 eV off in separate checks of changing the contact, and on the other eleven it was 0.30 eV off, against 0.58 eV for predicting none, with barriers that were 0.16 eV too low on average, and nearly 0.4 eV on ZnS, ZnTe and CdTe. The difference between two contacts on one III–V crystal was worse than predicting none, and so was that between two nitrides or other such compounds on Si or Ge. On Ge, counting a later comparison, six of the seven contacts that were calculated under 0.35 eV measure 0.49 to 0.60. The ordered alloys, InAs, GaSb, AlSb, AlP, BP, BAs, BeTe, CdSe, the polar faces of CdS, compound contacts on any of these but Si and Ge, hole barriers, interface energies and the effect of changing the face are unchecked.", "properties": {"electron barrier": {"bar": "missed, with an error in a change of 0.42 eV, against a bar of 0.40 and 1.50 for predicting no change, once two partly finished cases are counted", "least_change_taken_as_resolved": "0.45 eV"}}, "failed": {"a barrier's change between two contacts on one III–V crystal": "an error in a change of 0.22 eV, against a bar of 0.40 and 0.17 for predicting no change", "a barrier's change between two nitrides or other such compounds on Si or Ge": "an error in a change of 0.36 eV, against a bar of 0.40 and 0.26 for predicting no change"}}, "notes": ["arsenic's chemical potential is against its layers as r²SCAN relaxed them, which lie much further apart than in grey arsenic", "every interface is clean and at 0 K; the search lets the outer 3 to 4 Å of each crystal mix, which for a reactive metal can take up most or all of the contact, as that may be only 11 Å thick", "the search is short and can miss the lowest arrangement, and the barriers have no image lowering or band bending", "the k-mesh is shifted to leave out the zone's centre, so states at a band's very edge aren't sampled; a negative barrier means that the Fermi level lies in the band, and its size is rough", "VASP supplied the band edges' small steps from the k-mesh to the true extrema, and the spin–orbit shift"], "caution": "Some of these results are doubtful; see the notes after them.", "electron_barrier_eV": 0.61, "hole_barrier_eV": 0.61, "hse06_band_gap_eV": 1.23, "interface_energy_J_per_m2": 0.26, "interface_energy_with_no_reservoir_J_per_m2": 1.11, "values_are": "means over the cells", "cells_without_a_result": 0, "barrier_standard_error_eV": 0.22, "barrier_standard_error_is": "from the difference between a cell's two interfaces", "chemical_potentials_against_the_elements_eV": {"Ga": -0.45, "As": -0.45, "Zr": -0.99, "Si": -0.5}, "cells": [{"contact_face": "(010)", "contact_strains_percent": [-2.2, -2.7], "area_angstrom2": 64.3, "formula": "As36Ga32Si32Zr21", "electron_barrier_eV": 0.61, "hole_barrier_eV": 0.61, "interface_energy_J_per_m2": 0.26, "rough_electron_barriers_at_the_semiconductors_upper_and_lower_faces_from_the_field_in_its_middle_eV": [0.39, 0.83], "k_mesh": [4, 4, 1], "largest_force_eV_per_angstrom": 0.113, "relaxation_settled": true, "thickest_mixed_layer_angstrom": 2.3, "contact_atoms": 53, "contact_atoms_over_3.6_angstrom_from_the_semiconductors": 35, "structure_from_the_learned_potential": {"lattice_angstrom": [[8.019, 0.0, 0.0], [0.0, 8.019, 0.0], [0.704, 2.781, 37.814]], "species": ["Si", "Si", "Si", "Si", "Si", "Si", "Si", "Si", "Si", "Si", "Zr", "Zr", "Zr", "Zr", "Zr", "Si", "As", "As", "As", "As", "Ga", "Ga", "Ga", "Ga", "As", "As", "As", "As", "Ga", "Ga", "Ga", "Ga", "As", "As", "As", "As", "Ga", "Ga", "Ga", "Ga", "As", "As", "As", "As", "Ga", "Ga", "Ga", "Ga", "As", "As", "As", "As", "Ga", "Ga", "Ga", "Ga", "As", "As", "As", "As", "Ga", "Ga", "Ga", "Ga", "As", "As", "As", "As", "Ga", "Ga", "Ga", "Ga", "As", "As", "As", "As", "Zr", "Ga", "Ga", "Ga", "Ga", "Si", "As", "As", "As", "As", "Zr", "Zr", "Zr", "Zr", "Zr", "Si", "Si", "Si", "Si", "Si", "Si", "Si", "Si", "Si", "Si", "Zr", "Zr", "Zr", "Zr", "Zr", "Si", "Si", "Si", "Si", "Si", "Si", "Si", "Si", "Si", "Si", "Zr", "Zr", "Zr", "Zr", "Zr"], "cartesian_positions_angstrom": [[0.855, 4.281, -15.058], [1.662, 6.684, -15.053], [7.282, 7.494, -15.052], [4.071, 5.889, -15.041], [0.059, 1.874, -15.04], [4.864, 0.28, -15.039], [3.274, 3.472, -15.033], [2.468, 1.068, -15.036], [6.48, 5.093, -15.035], [5.669, 2.687, -15.024], [2.435, 5.074, -12.911], [0.866, 0.243, -12.882], [7.287, 3.497, -12.88], [5.695, 6.708, -12.873], [4.069, 1.874, -12.798], [4.854, 4.364, -12.069], [1.628, 2.648, -11.888], [6.509, 1.112, -11.862], [3.287, 7.392, -11.838], [0.067, 5.884, -11.585], [5.955, 5.75, -10.093], [1.969, 6.259, -9.947], [5.346, 1.849, -9.805], [2.728, 2.123, -9.784], [5.898, 7.819, -8.547], [6.063, 3.87, -8.54], [2.146, 4.167, -8.542], [1.944, 0.153, -8.468], [0.081, 3.998, -7.149], [7.912, 0.016, -7.118], [4.086, 4.055, -7.064], [3.968, 7.955, -7.06], [4.013, 6.005, -5.614], [4.012, 1.997, -5.688], [8.02, 6.011, -5.703], [8.014, 2.012, -5.687], [6.015, 2.005, -4.253], [6.015, 6.015, -4.253], [2.005, 2.005, -4.253], [2.005, 6.015, -4.253], [6.015, 4.01, -2.835], [6.015, 0.0, -2.835], [2.005, 4.01, -2.835], [2.005, 0.0, -2.835], [0.0, 0.0, -1.418], [0.0, 4.01, -1.418], [4.01, 0.0, -1.418], [4.01, 4.01, -1.418], [0.0, 2.005, 0.0], [0.0, 6.015, 0.0], [4.01, 2.005, 0.0], [4.01, 6.015, 0.0], [2.005, 6.015, 1.418], [2.005, 2.005, 1.418], [6.015, 6.015, 1.418], [6.015, 2.005, 1.418], [2.005, 0.0, 2.835], [2.005, 4.01, 2.835], [6.015, 0.0, 2.835], [6.015, 4.01, 2.835], [4.01, 4.01, 4.253], [4.01, 0.0, 4.253], [8.019, 4.01, 4.253], [8.019, 0.0, 4.253], [3.999, 6.021, 5.713], [3.985, 2.004, 5.634], [8.045, 6.016, 5.718], [8.017, 1.996, 5.67], [5.981, 2.079, 7.019], [2.005, 1.961, 7.067], [6.016, 6.059, 7.108], [2.023, 5.987, 7.188], [6.011, 0.139, 8.537], [2.054, 3.883, 8.577], [6.047, 4.028, 8.562], [1.984, 8.032, 8.675], [3.972, 2.061, 9.694], [4.107, 7.303, 9.954], [7.965, 0.817, 9.937], [0.008, 3.406, 9.941], [4.136, 4.769, 10.124], [5.535, 3.01, 11.764], [2.396, 1.496, 11.846], [0.79, 4.689, 11.918], [7.16, 7.827, 12.013], [3.972, 6.289, 12.29], [7.976, 2.27, 12.95], [4.771, 0.698, 12.986], [3.179, 3.829, 12.999], [6.407, 5.407, 13.026], [1.533, 7.093, 13.03], [6.378, 1.458, 15.158], [1.566, 3.049, 15.164], [3.974, 2.256, 15.167], [7.184, 3.842, 15.172], [0.762, 0.663, 15.172], [5.583, 7.066, 15.17], [4.776, 4.647, 15.172], [3.169, 7.877, 15.174], [2.365, 5.459, 15.174], [7.982, 6.258, 15.179], [3.974, 6.265, 17.344], [7.181, 7.867, 17.352], [5.578, 3.051, 17.354], [2.367, 1.452, 17.359], [0.765, 4.657, 17.354], [4.774, 0.649, 18.202], [7.979, 2.253, 18.201], [6.379, 5.462, 18.196], [3.17, 3.859, 18.193], [1.568, 7.064, 18.201], [3.172, 7.867, 19.749], [6.376, 1.454, 19.75], [4.774, 4.666, 19.74], [1.565, 3.06, 19.743], [7.98, 6.265, 19.745], [3.972, 2.261, 20.587], [7.177, 3.862, 20.595], [5.577, 7.066, 20.605], [2.369, 5.458, 20.593], [0.766, 0.652, 20.581]]}, "structure_relaxed_in_r2scan": {"lattice_angstrom": [[8.019, 0.0, 0.0], [0.0, 8.019, 0.0], [0.725, 2.776, 37.849]], "species": ["Si", "Si", "Si", "Si", "Si", "Si", "Si", "Si", "Si", "Si", "Zr", "Zr", "Zr", "Zr", "Zr", "Si", "As", "As", "As", "As", "Ga", "Ga", "Ga", "Ga", "As", "As", "As", "As", "Ga", "Ga", "Ga", "Ga", "As", "As", "As", "As", "Ga", "Ga", "Ga", "Ga", "As", "As", "As", "As", "Ga", "Ga", "Ga", "Ga", "As", "As", "As", "As", "Ga", "Ga", "Ga", "Ga", "As", "As", "As", "As", "Ga", "Ga", "Ga", "Ga", "As", "As", "As", "As", "Ga", "Ga", "Ga", "Ga", "As", "As", "As", "As", "Zr", "Ga", "Ga", "Ga", "Ga", "Si", "As", "As", "As", "As", "Zr", "Zr", "Zr", "Zr", "Zr", "Si", "Si", "Si", "Si", "Si", "Si", "Si", "Si", "Si", "Si", "Zr", "Zr", "Zr", "Zr", "Zr", "Si", "Si", "Si", "Si", "Si", "Si", "Si", "Si", "Si", "Si", "Zr", "Zr", "Zr", "Zr", "Zr"], "cartesian_positions_angstrom": [[0.844, 4.271, -15.082], [1.654, 6.673, -15.07], [7.278, 7.481, -15.073], [4.068, 5.875, -15.06], [0.053, 1.861, -15.06], [4.857, 0.272, -15.048], [3.263, 3.459, -15.051], [2.453, 1.062, -15.053], [6.472, 5.085, -15.049], [5.669, 2.672, -15.041], [2.447, 5.051, -12.943], [0.83, 0.243, -12.883], [7.307, 3.471, -12.893], [5.673, 6.694, -12.894], [4.061, 1.854, -12.826], [4.887, 4.348, -12.106], [1.65, 2.622, -11.911], [6.481, 1.119, -11.864], [3.22, 7.368, -11.858], [0.06, 5.883, -11.56], [5.95, 5.764, -10.094], [1.961, 6.287, -9.939], [5.344, 1.838, -9.815], [2.735, 2.141, -9.805], [5.889, 7.814, -8.535], [6.074, 3.87, -8.542], [2.154, 4.187, -8.542], [1.936, 0.18, -8.456], [0.087, 4.009, -7.157], [7.904, 0.029, -7.113], [4.1, 4.068, -7.068], [3.952, 7.956, -7.054], [4.012, 6.008, -5.609], [4.013, 2.006, -5.692], [8.02, 6.017, -5.704], [8.016, 2.026, -5.682], [6.015, 2.005, -4.253], [6.015, 6.015, -4.253], [2.005, 2.005, -4.253], [2.005, 6.015, -4.253], [6.015, 4.01, -2.835], [6.015, 0.0, -2.835], [2.005, 4.01, -2.835], [2.005, 0.0, -2.835], [0.0, 0.0, -1.418], [0.0, 4.01, -1.418], [4.01, 0.0, -1.418], [4.01, 4.01, -1.418], [0.0, 2.005, 0.0], [0.0, 6.015, 0.0], [4.01, 2.005, 0.0], [4.01, 6.015, 0.0], [2.005, 6.015, 1.418], [2.005, 2.005, 1.418], [6.015, 6.015, 1.418], [6.015, 2.005, 1.418], [2.005, 0.0, 2.835], [2.005, 4.01, 2.835], [6.015, 0.0, 2.835], [6.015, 4.01, 2.835], [4.01, 4.01, 4.253], [4.01, 0.0, 4.253], [8.019, 4.01, 4.253], [8.019, 0.0, 4.253], [3.999, 6.024, 5.705], [3.987, 2.009, 5.629], [8.043, 6.017, 5.694], [7.991, 2.01, 5.692], [5.942, 2.102, 7.073], [2.019, 1.949, 7.064], [6.028, 6.043, 7.09], [2.007, 6.019, 7.171], [6.049, 0.092, 8.487], [2.012, 3.923, 8.509], [5.99, 4.088, 8.647], [2.019, 8.05, 8.666], [4.018, 2.159, 9.858], [4.177, 7.517, 10.054], [7.983, 0.808, 9.926], [0.005, 3.397, 9.932], [3.905, 4.779, 10.132], [5.592, 2.965, 11.925], [2.39, 1.47, 11.912], [0.765, 4.634, 11.927], [7.216, 7.823, 12.007], [3.999, 6.249, 12.171], [7.999, 2.227, 12.992], [4.786, 0.639, 12.982], [3.194, 3.81, 12.968], [6.434, 5.392, 13.01], [1.554, 7.061, 13.013], [6.394, 1.427, 15.162], [1.582, 3.038, 15.165], [3.992, 2.234, 15.154], [7.2, 3.821, 15.169], [0.775, 0.636, 15.176], [5.593, 7.04, 15.168], [4.789, 4.628, 15.162], [3.187, 7.85, 15.174], [2.384, 5.441, 15.167], [7.997, 6.238, 15.178], [3.988, 6.245, 17.349], [7.195, 7.846, 17.354], [5.588, 3.03, 17.344], [2.384, 1.436, 17.35], [0.784, 4.64, 17.353], [4.788, 0.628, 18.22], [7.994, 2.236, 18.22], [6.392, 5.44, 18.216], [3.187, 3.84, 18.218], [1.584, 7.048, 18.222], [3.186, 7.85, 19.744], [6.389, 1.433, 19.739], [4.789, 4.643, 19.735], [1.581, 3.037, 19.734], [7.995, 6.244, 19.735], [3.988, 2.242, 20.609], [7.192, 3.838, 20.609], [5.59, 7.045, 20.617], [2.383, 5.439, 20.606], [0.776, 0.633, 20.595]]}}], "notes_on_the_results": {"notes": ["in cell 1 the two interfaces together are rich in the semiconductor's anions, as the search could choose among a face's endings and add atoms; a real contact with fewer to draw on could have another barrier", "in its cell the two crystals have mixed, so the interface isn't abrupt: the barrier there is that of the mixed layer found, and not of the contact's own crystal and face, and the interface energy includes the heat of that reaction, as far as this thin cell and short search let it go", "the search could add or remove atoms at the chemical potentials given, as if from a reservoir, and the interface energy includes what that gained; had the two crystals been their only source, with pure elements left over, the same cells would give 1.11 J/m², or less if those elements reacted in turn", "the calculated gap is 0.2 to 0.4 eV narrower than the measured one"]}, "run_times": ["structure search with the learned potential PET-MAD (121 atoms): 694 s on 16 vCPUs (AMD EPYC).", "r²SCAN relaxation in our DFT code (121 atoms): 174 s on 16 vCPUs (Intel Xeon).", "r²SCAN single point in our DFT code (121 atoms): 487 s on 16 vCPUs (AMD EPYC)."]}